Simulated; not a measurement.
{"formula": "Li3TlTiS4", "space_group": "P-43m", "property": "point defect", "of": {"defect": "Pb on Tl's site"}, "method": {"name": "HSE06 supercell at one k-point, with the atoms held where r²SCAN+rVV10 left them after a search in PBEsol, and corrected for its size", "program": "VASP 6.6.1, with our DFT code for the band gap and the permittivities, and pydefect 0.10.1 for the correction"}, "notes": ["Charges from +1 to −1 were calculated, in a supercell of 54 atoms whose images lie 10.5 Å apart. There, at one mean-value k-point, away from Γ, VASP relaxed ten defect structures with PBEsol, and then, with r²SCAN+rVV10, the best at each charge that the defect held. A relaxation stops, often at its first step in the second functional, once it is predicted to gain under 4 meV more in the first or 8 meV in the second, and that gain is counted. One that runs out of steps may have up to 50 meV left. The size correction (after Kumagai and Oba) uses a static permittivity of 7.6.", "Only the nearest neighbours are listed, so longer bonds may be left out.", "In such a compound of Tl, HSE06's gap may be too wide as well as too narrow, and the levels' depths err with it.", "The remaining notes are on the crystal's structure and ground state.", "The gap in r²SCAN+rVV10 is typically 20 to 30% too narrow, by our tests."], "caution": "Some of these results are doubtful; see the notes after them.", "structure": {"cell": {"a": 6.075}, "sites": [["Li", "3c", 0, 0.5, 0.5], ["Tl", "1a", 0, 0, 0], ["Ti", "1b", 0.5, 0.5, 0.5], ["S", "4e", 0.2869, 0.2869, 0.2869]], "relaxed_in": "r²SCAN+rVV10", "starting_structure": "a calculated one, made by putting other elements into a structure from the Materials Project or the Crystallography Open Database and relaxing it with the learned potential PET-OMat"}, "values": {"host_band_gap_eV": 3.6, "stable_charges": null, "transition_levels": [{"charges": "+1/0", "above_valence_band_eV": 2.77, "below_conduction_band_eV": 0.83}, {"charges": "0/-1", "above_valence_band_eV": null, "below_conduction_band_eV": null}]}, "ground_state": {"method": "r²SCAN+rVV10", "program": "our DFT code", "energy_above_hull_meV_per_atom": 75, "magnetic_order": "none"}, "notes_on_the_results": {"notes": ["VASP then ran HSE06 on four of the defect's structures and on the perfect cell, with the atoms held. Those are the states that were stable in r²SCAN or might become so, and the hybrid hasn't tested any other charge. The valence-band top is the perfect cell's highest level, moved by r²SCAN's step from its k-point to the true top, and the gap of 3.6 eV is HSE06's by our DFT code. These values leave out spin–orbit coupling, which narrows the ground state's gap by 0.07 eV.", "A carrier is widely spread in the hybrid. In so small a cell its exchange with itself and the size correction then make its level too deep, so that isn't settled.", "As the Fermi level rises through the gap, the defect's charge seems to go from +1 to 0, then −1. (+1/0) lies 2.77 eV above the valence-band top and 0.83 eV below the conduction-band bottom. (0/−1) isn't settled, and came out 3.49 eV above the valence-band top and 0.11 eV below the conduction-band bottom.", "Counting from the valence-band top, the study from r²SCAN+rVV10's energies, in the same gap, has (+1/0) at 2.66 eV. That study's energy at a charge of 0 isn't plain r²SCAN's, whose self-interaction tends to spread a carrier. The trapped electron's energy is taken from its orbital, as calculated in the same structure without that carrier.", "At a charge of +1, it has 4 S at 2.84 Å, where Tl had 4 S at 3.02 Å. At a charge of 0, with one unpaired electron and 51% of the atoms' spin on one Pb, it has 3 S at 2.83 Å, where Tl had 4 S at 3.02 Å (of which 1 S is now 3.69 Å away), and lies 0.7 Å off the site. At a charge of −1, it has 3 S at 2.80 Å, where Tl had 4 S at 3.02 Å (of which 1 S is now 3.77 Å away), and lies 0.8 Å off the site.", "At a charge of −1 a carrier has a wide orbital, which in so small a cell gains up to 0.10 eV too much by exchange with itself, so it may be bound that much less. With self-interaction taken out, the study in r²SCAN traps an electron 0.94 eV from the conduction-band bottom, at a charge of 0. Methods can differ by half an eV or more on such a carrier, even on one structure.", "Spin–orbit coupling is left out, and could move a level in the 6p shell of Pb by half an eV or more, though hardly one in its 6s shell. At a charge of −1 the extra electrons spread widely from each of the search's usual starting structures that settled in PBEsol, whose conduction band lies too low. So three distorted starting structures were relaxed again at a k-point where that band lies 0.16 eV higher. None gave a settled structure with those electrons localised in the gap. A DX centre isn't ruled out.", "No starting structure put a second electron into the first one's distortion, so a state with two may lie lower than any here, which would deepen its level or add one."], "on_the_method": {"known_error": "Twenty donors' levels were 0.13 eV from measured ones on average, but the eight deeper than 0.1 eV were 0.3 off and the worst 1.2."}}, "run_times": {"this_property": ["Our DFT code, r²SCAN single point, 2 runs (9 atoms): 7 s (256 k-points) and 8 s (54 k-points) on 4 vCPUs (AMD EPYC).", "Our DFT code, r²SCAN single point with band energies, 3 runs (9 atoms): from 8 s (54 k-points, bands at 19 k-points) to 8 s (5×5×5 k-mesh, bands at 4 k-points) on 4 vCPUs, summing to 24 s.", "Our DFT code, HSE06 single point with band energies, 2 runs (9 atoms, 54 k-points): 23 s (bands at 2 k-points) and 30 s (bands at 1 k-point) on 16 vCPUs (Intel Xeon).", "Our DFT code, r²SCAN DFPT Γ-point phonons, permittivity and Born charges with their ground state (9 atoms, 5×5×5 k-mesh, further k-points of its own for the field's response): 20 s on 16 vCPUs (Intel Xeon).", "pydefect, finite-size charge corrections, 17 runs: 2 to 3 s each on 4 vCPUs (AMD EPYC), summing to 39 s.", "Its runs, timed or not, include those on the perfect crystal, and the semilocal search for the defect's structures."]}}